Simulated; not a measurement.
{"formula": "HfMoAg", "space_group": "P4/nmm", "property": "electric field gradients and quadrupole couplings", "method": {"name": "r²SCAN", "program": "dft", "known_error": "In our tests on 74 crystals, 83 quadrupole couplings of various elements lay typically 10% from the measured ones, and within 25% four times in five, though small ones can be far off."}, "notes": ["The gradients are for atoms at rest. Vzz is the tensor's principal value of largest size. A coupling is the size of eQVzz/h, for the isotope's tabulated quadrupole moment Q (Stone, IAEA, INDC(NDS)-0833, 2021).", "Spin–orbit coupling is left out, which can move the gradients at and beside Hf. In our tests it moved some heavy elements' by next to nothing, and Bi's in Bi₂Se₃ by over half."], "caution": "Some of these results are doubtful; see the notes after them.", "structure": {"origin_choice": 2, "cell": {"a": 3.309, "c": 9.772}, "sites": [["Hf", "2c", 0.25, 0.25, 0.2468], ["Mo", "2c", 0.25, 0.25, 0.9238], ["Ag", "2c", 0.25, 0.25, 0.5795]], "relaxed_in": "r²SCAN", "starting_structure": "a calculated one from the Alexandria database"}, "values": {"sites": {"Hf": {"Vzz_1e21_V_per_m2": 11.3, "asymmetry": 0.0, "Vzz_axis": "along c (towards a neighbouring Mo)", "isotope": "177Hf", "quadrupole_coupling_size_MHz": 920, "highest_NQR_line_MHz": 197}, "Mo": {"Vzz_1e21_V_per_m2": 0.84, "asymmetry": 0.0, "isotope": "95Mo", "quadrupole_coupling_size_MHz": 0.445, "highest_NQR_line_MHz": 0.133}, "Ag": {"Vzz_1e21_V_per_m2": -3.86, "asymmetry": 0.0}}}, "ground_state": {"method": "r²SCAN", "program": "dft", "energy_above_hull_meV_per_atom": 35, "magnetic_order": "none"}, "notes_on_the_results": {"notes": ["At Mo and Ag, a coarser mesh of k-points may change the gradient by up to a quarter, or by 0.04 × 10²¹ V/m² where it is small."]}, "run_times": {"this_property": ["r²SCAN single point with electric field gradients (6 atoms, 3,888 k-points): 17 s on 16 vCPUs (AMD EPYC).", "r²SCAN single point with electric field gradients (6 atoms, 1,800 k-points): 25 s on 4 vCPUs (AMD EPYC).", "Together these used 6.2 vCPU-minutes."]}}